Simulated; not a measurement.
{"formula": "YbCdSn", "space_group": "P-62m", "property": "Raman spectrum", "method": {"name": "harmonic modes at Γ, from force constants by perturbation theory in r²SCAN", "program": "The DFT code, with our own scripts for the modes and their symmetries", "known_error": "In our tests on 8 metals, half of 23 measured Raman lines were met within 2.1%, but three were 13 to 15% off."}, "notes": ["The lines' areas aren't calculated.", "The k-points can move a metal's low modes far: in our tests a denser mesh raised one by half in one metal, and made a large imaginary one real in another.", "The values leave out spin–orbit coupling.", "The remaining notes are on the crystal's structure and ground state.", "r²SCAN binds trivalent Yb too weakly, by about 0.6 eV for each Yb atom beyond its usual error, and divalent YbCl₂ by 0.4, in our tests against measurement. It also puts Yb's filled 4f levels too high, which narrows the gap of a compound of divalent Yb or closes it."], "caution": "Some of these results are doubtful; see the notes after them.", "values": {"lines_allowed_by_symmetry": 10, "strongest_line_cm-1": null, "strongest_line_percent_of_area": null, "strongest_line_efficiency_1e-9_per_cm_per_sr": null, "total_efficiency_1e-9_per_cm_per_sr": null, "lines": [{"frequency_cm-1": 59, "symmetry": "E′", "kinetic_energy_and_motion": "Cd 63%, Sn 30%"}, {"frequency_cm-1": 62, "symmetry": "A1′", "kinetic_energy_and_motion": "Yb 96%"}, {"frequency_cm-1": 70, "symmetry": "E′", "kinetic_energy_and_motion": "Yb 80%"}, {"frequency_cm-1": 72, "symmetry": "E″", "kinetic_energy_and_motion": "Cd 55%, Yb 45%"}, {"frequency_cm-1": 81, "symmetry": "E″", "kinetic_energy_and_motion": "Yb 55%, Cd 45%"}, {"frequency_cm-1": 83, "symmetry": "E′", "kinetic_energy_and_motion": "Yb 53%, Cd 36%"}, {"frequency_cm-1": 118, "symmetry": "E′", "kinetic_energy_and_motion": "Sn 80%"}, {"frequency_cm-1": 121, "symmetry": "A1′", "kinetic_energy_and_motion": "Cd 96%"}, {"frequency_cm-1": 143, "symmetry": "E′", "kinetic_energy_and_motion": "Sn 64%, Cd 30%"}, {"frequency_cm-1": 148, "symmetry": "E′", "kinetic_energy_and_motion": "Sn 71%, Cd 28%"}], "optical_modes_by_where_symmetry_allows_them": {"Raman": "2A1′ + 2E″", "infrared": "3A2″", "Raman and infrared": "6E′", "neither Raman nor infrared": "A1″ + 2A2′"}}, "structure": {"cell": {"a": 7.598, "c": 4.629}, "sites": [["Yb", "3f", 0.4238, 0, 0], ["Cd", "3g", 0.7497, 0, 0.5], ["Sn", "1a", 0, 0, 0], ["Sn", "2d", "1/3", "2/3", 0.5]], "relaxed_in": "r²SCAN", "starting_structure": "a calculated one from the Materials Project"}, "ground_state": {"method": "r²SCAN", "program": "dft", "energy_above_hull_meV_per_atom": 0, "magnetic_order": "none"}, "notes_on_the_results": {"notes": ["In r²SCAN the crystal has no gap, so any laser would be in resonance.", "A separate calculation of its harmonic spectrum, by frozen waves, found no imaginary mode at its own wavevectors.", "The remaining notes are on the crystal's structure and ground state.", "The ground state's bands, in r²SCAN, touch or overlap only slightly, and that functional can close a real gap.", "Spin–orbit coupling takes the ground state's density of states at the Fermi level from 0.17 to 0.51 per eV per atom. So large a change may come from a sharp peak, and is then unreliable."]}, "run_times": {"this_property": ["r²SCAN DFPT Γ-point phonons with their ground state (9 atoms, 539 k-points): 36 min on 16 vCPUs (Intel Xeon)."]}}